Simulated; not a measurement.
{"material": "amorphous In₇₂Ga₂₈ oxide", "family": "amorphous oxide semiconductors", "design": {"base": "In", "second": "Ga", "second_percent": 28, "third": null, "third_percent": 0, "fourth": null, "fourth_percent": 0}, "nominal_atomic_percent": {"Ga": 11.2, "In": 28.8, "O": 60.0}, "method": "One cell of this glass, which learned potentials quenched from the melt and DFT then relaxed. One cell's values scatter about the glass's. Springs kept the hot anions from pairing. So fast a quench leaves more disorder than a real glass has, and the composition may really crystallise or unmix. VASP then calculated the cells in r²SCAN+rVV10 at one k-point, without spin. A cell counts as relaxed if no force is over 0.15 eV/Å. A learned potential proposes how the ions follow a strain or a field, and directions in which it slides are pinned. That can leave one cell's modulus a fifth too high. The moduli are Voigt's averages, an upper bound. Neighbours are counted within 1.32 times the cation's usual distance to its three nearest anions, and their means are over the cations. The mean bond length averages each kind of bond's median. The formation energy is from the elements' crystals and molecules, whose runs had their own cutoff and k-meshes, with no correction. The electrons' responses are plain r²SCAN's. The spectrum is of independent electrons on a finer mesh, with the empty bands raised by HSE06's shift. Tauc's line is fitted where α is 30,000 to 200,000 per cm, and no gap is given where it ends well below the cells' lowest transitions. The index is at 633 nm, from ε∞ in a finite field, with that spectrum's dispersion.", "check_against_measurements": {"summary": "Against measurements on dense films and bulk glasses of oxides and oxynitrides, this method's mean error, and its root-mean-square error in a change, were: density 1% low and 5% (45 cases); Young's modulus 18% low and 21% (29 cases); index 1% high and 3% (34 cases); dielectric constant κ 3% low and 37% (76 cases); Tauc gap 13% low and 23% (31 cases, and 1 with no value). Over amorphous materials of all sorts, they were 1% high and 2% for 50 bond lengths, and 1% high and 13% for 53 coordination numbers. No formation energy or thermal conductivity was compared.", "properties": {"density": {"bar": "met", "least_change_taken_as_resolved": "12%"}, "Young's modulus": {"bar": "missed, with an error in a change of 21% (23% among films), against a bar of 11% and 64% for predicting no change", "least_change_taken_as_resolved": "26%"}, "refractive index": {"bar": "missed, with an error in a change of 4.1% among films, against a bar of 3.5% and 19% for predicting no change", "least_change_taken_as_resolved": "7%"}, "dielectric constant κ": {"bar": "missed, with an error in a change of 37% (45% among films), against a bar of 15% and 90% for predicting no change", "least_change_taken_as_resolved": "57%"}, "mean bond length": {"bar": "missed, with an error in a change of 2.7% among films, against a bar of 2% and 22% for predicting no change", "least_change_taken_as_resolved": "4%"}, "mean coordination number": {"bar": "missed, with an error in a change of 13% (15% among films), against a bar of 10% and 69% for predicting no change", "least_change_taken_as_resolved": "17%"}}}, "atoms_in_the_cell": {"Ga": 11, "In": 29, "O": 60}, "density_g_per_cm3": 6.58, "youngs_modulus_gpa": 105.877, "mean_coordination": 5.4, "mean_bond_length_angstrom": 2.101, "formation_energy_ev_per_atom": -1.824, "bulk_modulus_gpa": 102.444, "shear_modulus_gpa": 39.871, "failures": [], "structure_from_the_learned_potential": {"cubic_cell_side_angstrom": 10.884, "positions_angstrom": {"Ga": [[1.664, 9.923, 1.928], [6.082, 2.325, 5.853], [10.42, 2.731, 2.945], [5.019, 10.828, 4.597], [8.27, 0.488, 10.702], [5.479, 2.61, 0.941], [4.115, 5.334, 3.044], [1.506, 4.304, 4.671], [8.986, 3.515, 5.823], [0.854, 3.652, 7.814], [5.555, 8.019, 4.33]], "In": [[3.997, 4.787, 6.484], [2.991, 2.124, 2.691], [9.843, 8.015, 0.652], [1.711, 6.813, 8.926], [3.241, 10.107, 9.896], [8.722, 3.989, 0.646], [8.652, 9.068, 5.704], [6.851, 3.61, 3.324], [0.265, 0.347, 4.479], [3.331, 4.298, 10.169], [6.018, 10.618, 8.222], [3.054, 1.471, 6.497], [9.197, 6.219, 3.548], [6.842, 6.826, 1.385], [8.959, 1.357, 7.965], [6.96, 6.051, 6.341], [3.558, 7.339, 0.737], [5.72, 7.02, 9.436], [1.317, 7.628, 3.752], [8.018, 0.527, 3.248], [3.954, 8.347, 6.993], [5.456, 10.187, 1.296], [0.754, 1.622, 10.711], [0.956, 4.988, 1.34], [9.316, 5.835, 9.254], [1.171, 9.939, 7.65], [10.66, 6.802, 6.452], [8.932, 8.715, 8.698], [6.486, 3.37, 8.762]], "O": [[2.513, 3.563, 1.207], [10.574, 3.122, 1.135], [1.396, 6.095, 5.261], [10.625, 7.632, 9.547], [0.176, 5.39, 8.023], [2.056, 5.977, 10.786], [7.86, 5.14, 2.308], [5.691, 0.487, 6.292], [1.082, 0.651, 6.356], [7.293, 2.663, 1.332], [10.184, 7.758, 4.599], [1.584, 3.003, 9.361], [6.033, 5.308, 8.066], [7.632, 2.68, 6.88], [1.579, 9.737, 3.793], [1.678, 0.808, 1.503], [10.009, 5.719, 0.486], [2.004, 3.484, 6.385], [0.067, 4.849, 3.274], [6.414, 1.649, 4.106], [4.272, 9.126, 5.071], [3.091, 5.29, 8.301], [7.269, 7.696, 5.031], [9.086, 10.882, 4.969], [4.684, 2.826, 7.046], [1.88, 8.001, 7.177], [8.095, 10.29, 7.556], [10.21, 2.811, 7.044], [3.451, 8.023, 9.472], [8.902, 2.945, 4.061], [7.741, 6.958, 10.233], [8.937, 9.649, 10.485], [3.358, 4.323, 4.37], [3.611, 1.145, 4.486], [1.274, 10.638, 9.645], [5.012, 3.879, 2.299], [4.895, 5.782, 0.067], [8.614, 6.975, 7.517], [8.534, 7.756, 2.239], [7.213, 1.287, 9.255], [4.968, 3.004, 10.126], [8.99, 5.327, 5.542], [7.425, 0.05, 1.347], [9.718, 1.382, 9.94], [5.397, 6.697, 3.042], [3.268, 9.412, 1.151], [0.709, 8.332, 1.718], [5.845, 8.502, 7.956], [5.582, 8.238, 0.574], [2.665, 6.426, 2.512], [6.266, 4.228, 5.244], [1.125, 2.518, 3.913], [8.367, 4.007, 9.494], [4.821, 6.661, 5.906], [6.066, 9.81, 3.413], [4.615, 1.203, 1.706], [3.369, 10.494, 7.672], [10.314, 8.934, 7.033], [5.134, 10.737, 10.099], [10.065, 0.89, 2.714]]}}, "structure_relaxed_by_dft": {"cubic_cell_side_angstrom": 10.847, "positions_angstrom": {"Ga": [[1.669, 9.925, 1.957], [6.057, 2.302, 5.83], [10.399, 2.714, 2.92], [5.002, 10.797, 4.549], [8.236, 0.517, 10.657], [5.482, 2.543, 0.925], [4.09, 5.291, 2.991], [1.494, 4.285, 4.669], [8.975, 3.485, 5.781], [0.858, 3.615, 7.791], [5.519, 7.975, 4.309]], "In": [[4.004, 4.764, 6.459], [3.012, 2.151, 2.712], [9.845, 8.025, 0.626], [1.705, 6.783, 8.889], [3.232, 10.084, 9.909], [8.7, 3.975, 0.645], [8.611, 9.075, 5.653], [6.822, 3.604, 3.31], [0.287, 0.381, 4.506], [3.326, 4.279, 10.148], [5.949, 10.583, 8.196], [3.053, 1.444, 6.515], [9.16, 6.231, 3.529], [6.836, 6.818, 1.355], [8.929, 1.297, 7.891], [6.947, 6.022, 6.299], [3.543, 7.317, 0.75], [5.66, 6.964, 9.375], [1.34, 7.627, 3.78], [8.025, 0.568, 3.238], [3.918, 8.332, 6.947], [5.461, 10.128, 1.311], [0.736, 1.614, 10.686], [0.955, 5.008, 1.357], [9.301, 5.808, 9.221], [1.113, 9.888, 7.689], [10.616, 6.806, 6.44], [8.775, 8.64, 8.674], [6.449, 3.34, 8.707]], "O": [[2.523, 3.6, 1.252], [10.553, 3.118, 1.115], [1.388, 6.073, 5.264], [10.59, 7.619, 9.482], [0.183, 5.356, 7.995], [2.048, 5.962, 10.748], [7.824, 5.132, 2.291], [5.654, 0.466, 6.262], [1.081, 0.64, 6.397], [7.303, 2.62, 1.325], [10.158, 7.768, 4.576], [1.607, 2.98, 9.343], [5.998, 5.277, 8.01], [7.618, 2.66, 6.837], [1.583, 9.727, 3.825], [1.713, 0.842, 1.501], [9.974, 5.716, 0.489], [2.031, 3.467, 6.376], [0.049, 4.818, 3.275], [6.376, 1.632, 4.077], [4.21, 9.099, 5.02], [3.119, 5.296, 8.278], [7.262, 7.659, 4.981], [9.065, 0.08, 5.007], [4.684, 2.802, 7.063], [1.844, 7.982, 7.134], [8.005, 10.234, 7.51], [10.192, 2.776, 7.006], [3.429, 8.006, 9.445], [8.852, 2.901, 4.012], [7.713, 6.981, 10.137], [8.939, 9.65, 10.418], [3.347, 4.284, 4.337], [3.586, 1.156, 4.496], [1.258, 10.592, 9.667], [5.008, 3.836, 2.27], [4.88, 5.741, 0.077], [8.583, 6.908, 7.467], [8.521, 7.753, 2.203], [7.18, 1.286, 9.204], [4.949, 2.971, 10.087], [8.965, 5.297, 5.489], [7.424, 0.033, 1.353], [9.685, 1.416, 9.873], [5.359, 6.674, 2.987], [3.276, 9.379, 1.191], [0.72, 8.324, 1.733], [5.818, 8.458, 7.913], [5.566, 8.205, 0.534], [2.628, 6.404, 2.514], [6.209, 4.217, 5.221], [1.112, 2.496, 3.935], [8.298, 4.018, 9.474], [4.805, 6.648, 5.855], [6.072, 9.744, 3.408], [4.609, 1.165, 1.738], [3.373, 10.449, 7.691], [10.226, 8.922, 7.033], [5.128, 10.718, 10.092], [10.069, 0.851, 2.69]]}}, "run_times": ["melt and quench on the learned potential PET-MAD-S 1.6 (with VASP's single points, to correct its pressure), 5 runs (100 atoms): 2,400 to 7,070 s each on 16 vCPUs (AMD EPYC, Intel Xeon).", "r²SCAN+rVV10 relaxation in VASP, 6 runs (100 atoms): 1,610 to 5,363 s each on 16 vCPUs (AMD EPYC, Intel Xeon).", "r²SCAN response to a field in VASP, 4 runs (100 atoms): 1,782 to 3,442 s each on 16 vCPUs (AMD EPYC).", "r²SCAN+rVV10 force constants in VASP, 4 runs (100 atoms): 1,487 to 1,892 s each on 16 vCPUs (AMD EPYC, Intel Xeon).", "r²SCAN+rVV10 elastic constants in VASP, 6 runs (100 atoms): 2,195 to 3,561 s each on 16 vCPUs (AMD EPYC).", "HSE06 levels in VASP, 4 runs (100 atoms): 341 to 427 s each on 16 vCPUs (AMD EPYC, Intel Xeon).", "r²SCAN optical spectrum in VASP, 4 runs (100 atoms): 1,127 to 2,288 s each on 16 vCPUs (AMD EPYC, Intel Xeon).", "melt and quench on the learned potential PET-MAD-S 1.6 (100 atoms): 9,880 s on 4 vCPUs (Intel Xeon)."]}